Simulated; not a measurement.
{"formula": "K3Ca2TcO6", "space_group": "C2/m", "property": "electric field gradients and quadrupole couplings", "method": {"name": "r²SCAN", "program": "dft", "known_error": "In our tests on 74 crystals, none a known magnet or with a U, 83 quadrupole couplings lay typically 10% from the measured ones, but small ones can be far off, and in four salts with nearly degenerate d orbitals Fe's Mössbauer splittings were mostly 1.6 to 3 times too large."}, "notes": ["The gradients are for atoms at rest. Vzz is the tensor's principal value of largest size. A coupling is the size of eQVzz/h, for the isotope's tabulated quadrupole moment Q (Stone, IAEA, INDC(NDS)-0833, 2021). A site's number counts its element's sites in the structure's order.", "The gradients are those of the magnetic state, whose order, uneven filling of the orbitals or slight distortion can give a site a gradient or an asymmetry that the structure's symmetry forbids. Where it makes a site's atoms differ, the largest is given. An NQR line leaves out the hyperfine field of that order, which would split it.", "The remaining notes are on the crystal's structure and ground state.", "r²SCAN can choose the wrong magnetic order, or give one to a crystal that really has none."], "caution": "Some of these results are doubtful; see the notes after them.", "values": {"sites": {"K1": {"Vzz_1e21_V_per_m2": -5.67, "asymmetry": 0.03, "Vzz_axis": "at 34° to its shortest bond (to O)", "isotope": "39K", "quadrupole_coupling_size_MHz": 8.27, "highest_NQR_line_MHz": 4.14}, "K2": {"Vzz_1e21_V_per_m2": -5.27, "asymmetry": 0.1, "Vzz_axis": "at 49° to its shortest bond (to O)", "isotope": "39K", "quadrupole_coupling_size_MHz": 7.68, "highest_NQR_line_MHz": 3.85}, "Ca": {"Vzz_1e21_V_per_m2": 3.41, "asymmetry": 0.07, "isotope": "43Ca", "quadrupole_coupling_size_MHz": 3.37, "highest_NQR_line_MHz": 0.722}, "Tc": {"Vzz_1e21_V_per_m2": -10.3, "asymmetry": 0.2, "isotope": "99Tc", "quadrupole_coupling_size_MHz": 32.1, "highest_NQR_line_MHz": 5.33}, "O1": {"Vzz_1e21_V_per_m2": 6.69, "asymmetry": 0.09, "isotope": "17O", "quadrupole_coupling_size_MHz": 4.14, "highest_NQR_line_MHz": 1.24}, "O2": {"Vzz_1e21_V_per_m2": -4.35, "asymmetry": 0.86, "isotope": "17O", "quadrupole_coupling_size_MHz": 2.69, "highest_NQR_line_MHz": 0.729}}}, "structure": {"cell": {"a": 5.82, "b": 9.963, "c": 6.378, "beta": 108}, "sites": [["K", "2a", 0, 0, 0], ["K", "4g", 0, 0.3322, 0], ["Ca", "4h", 0, 0.1647, 0.5], ["Tc", "2d", 0, 0.5, 0.5], ["O", "4i", 0.2668, 0, 0.6889], ["O", "8j", 0.2034, 0.3575, 0.6821]], "relaxed_in": "r²SCAN", "starting_structure": "a calculated one from the Alexandria database"}, "ground_state": {"method": "r²SCAN", "program": "dft", "energy_above_hull_meV_per_atom": 11, "magnetic_order": "antiferromagnetic", "kind_of_order_is_decided_in_this_method": false}, "notes_on_the_results": {"notes": ["Where the asymmetry is near 1, Vzz's sign and axis say little.", "The remaining notes are on the crystal's structure and ground state.", "The magnetic order is undecided, since the lowest states are too close to rank with confidence.", "The gap depends on the order: in r²SCAN and on the same k-points, another state, with a net moment of 2.0 μB per formula unit, has a gap that is 0.16 eV narrower.", "Without a U, the gap in r²SCAN of a compound with moments on an open d shell can be several times too narrow."]}, "run_times": {"this_property": ["r²SCAN single point with electric field gradients (24 atoms, 120 k-points, spin-polarised): 42 s on 16 vCPUs (Intel Xeon)."]}}